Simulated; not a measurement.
{"series": "RuCl4* + AlCl3* → AlCl4* + RuCl3*, on the clean faces of conductors", "what_changes": "the face", "about": "These values are gathered from the members' own records, and the series may have further members that aren't given here. A pair of members is compared in the methods that have both. The methods disagree on it if two put it in opposite orders, each by more than any stated margin, and it's otherwise too close to tell if one is within that margin. Signs are counted likewise. A percentage is null where the mean size is within the margin. Agreement between methods doesn't show that they're right.", "quantities": [{"quantity": "the reaction's energy, in eV", "methods_and_checks": ["Plane-wave PAW DFT. rev-vdW-DF2 made the structures and vibrations, from starts that learned potentials proposed, and r²SCAN+rVV10, optB88-vdW and RPBE are single points on those structures. optB88-vdW is close kin to rev-vdW-DF2, so their agreement shows little, and RPBE has no dispersion, so it binds large fragments too weakly. A star marks what is adsorbed. Each fragment is alone in its cell on a clean face, where a film that grows is crowded and rough. Energies are electronic, with no zero-point energy unless they say so. Against 9 binding energies of H, O and small molecules on Ru, Rh and Ir, derived from measurements, the mean absolute error was 0.33 eV (29% of the mean size) in rev-vdW-DF2, 0.49 (43%) in r²SCAN+rVV10, 0.33 (29%) in optB88-vdW and 0.29 (25%) in RPBE. In rev-vdW-DF2, all of them were too strong. RPBE's error is mostly that of NH₃ and two alkanes, which it binds too weakly or not at all. In rev-vdW-DF2, 7 differences between them of over 0.2 eV (0.61 on average) were 25% off, and 100% had the right sign. So rev-vdW-DF2 missed our pass mark (0.2 eV and 25%, with differences under 50% off and 85% right in sign). Trends between faces are barely tested. No measured case had a halogen, a precursor or a large ligand, or was on Mo or a compound. In all 26 whole reactions that were checked against tabulated enthalpies (of metal halides, carbonyls and RuO₄), all four methods put the way from the gaseous precursor to the film too far uphill, by a mean 1.6 to 1.9 eV a molecule (47% to 57% of the mean size). Their spread doesn't show this error, and how it's shared among the steps is unknown."], "members": [{"member": "RuAl(100)", "note": "RuCl3* is 0.34 eV higher in rev-vdW-DF2 in the lowest pose found with no bond past the usual limit.", "rev-vdW-DF2": -0.26, "r²SCAN+rVV10": -0.1, "optB88-vdW": -0.29, "RPBE": -0.3}, {"member": "RuAl(110)", "rev-vdW-DF2": 0.87, "r²SCAN+rVV10": 0.97, "optB88-vdW": 0.83, "RPBE": 0.84}], "agreement": {"margin": 0.05, "all methods but RPBE": {"on_each_member's_sign": {"agree": 2, "disagree": 0}, "on_each_pair's_order": {"agree": 1, "disagree": 0}}, "all methods": {"on_each_member's_sign": {"agree": 2, "disagree": 0}, "on_each_pair's_order": {"agree": 1, "disagree": 0}}, "r²SCAN+rVV10 against rev-vdW-DF2": {"on_each_member's_sign": {"agree": 2, "disagree": 0}, "on_each_pair's_order": {"agree": 1, "disagree": 0}, "mean_difference": 0.13, "mean_absolute_difference_as_percent_of_the_mean_size": 23.0, "mean_absolute_difference_in_changes_between_members_as_percent_of_their_mean_size": 5.3}, "optB88-vdW against rev-vdW-DF2": {"on_each_member's_sign": {"agree": 2, "disagree": 0}, "on_each_pair's_order": {"agree": 1, "disagree": 0}, "mean_difference": -0.035, "mean_absolute_difference_as_percent_of_the_mean_size": 6.2, "mean_absolute_difference_in_changes_between_members_as_percent_of_their_mean_size": 0.9}, "RPBE against rev-vdW-DF2": {"on_each_member's_sign": {"agree": 2, "disagree": 0}, "on_each_pair's_order": {"agree": 1, "disagree": 0}, "mean_difference": -0.035, "mean_absolute_difference_as_percent_of_the_mean_size": 6.2, "mean_absolute_difference_in_changes_between_members_as_percent_of_their_mean_size": 0.9}}}, {"quantity": "the barrier, as the rise from the reactants to the highest of them, the top and the products, in eV", "methods_and_checks": ["Plane-wave PAW DFT. rev-vdW-DF2 made the structures and vibrations, from starts that learned potentials proposed, and r²SCAN+rVV10, optB88-vdW and RPBE are single points on those structures. optB88-vdW is close kin to rev-vdW-DF2, so their agreement shows little, and RPBE has no dispersion, so it binds large fragments too weakly. A star marks what is adsorbed. Each fragment is alone in its cell on a clean face, where a film that grows is crowded and rough. Energies are electronic, with no zero-point energy unless they say so. Against 15 barriers of small molecules on Ru, Rh, Ir and NiAl, derived from measurements (three are those of functionals that match molecular beams, one of them RPBE), the mean absolute error was 0.41 eV (46% of the mean size) in rev-vdW-DF2, 0.50 (55%) in r²SCAN+rVV10, 0.35 (39%) in optB88-vdW and 0.16 (18%) in RPBE. On average rev-vdW-DF2 put the 7 from the gas 0.56 eV (77%) too low, the 5 splittings on the surface 0.29 eV (31%) too low and the 3 recombinations 0.28 eV (22%) too high. In rev-vdW-DF2, 29 differences between them of over 0.2 eV (0.87 on average) were 58% off, and 86% had the right sign. So rev-vdW-DF2 missed our pass mark (0.2 eV and 25%, with differences under 50% off and 85% right in sign). RPBE met it. Trends between faces are barely tested. No measured case had a halogen, a precursor or a large ligand, or was on Mo or a silicide. In all 26 whole reactions that were checked against tabulated enthalpies (of metal halides, carbonyls and RuO₄), all four methods put the way from the gaseous precursor to the film too far uphill, by a mean 1.6 to 1.9 eV a molecule (47% to 57% of the mean size). Their spread doesn't show this error, and how it's shared among the steps is unknown."], "members": [{"member": "RuAl(100)", "note": "RuCl3* is 0.34 eV higher in rev-vdW-DF2 in the lowest pose found with no bond past the usual limit. ", "rev-vdW-DF2": 1.12, "r²SCAN+rVV10": 1.17, "optB88-vdW": 1.08, "RPBE": 1.3}, {"member": "RuAl(110)", "note": "On the lowest proposed path DFT couldn't converge this step's saddle, so the barrier is only an estimate, which may be too high or too low. Further bonds part past its top. ", "rev-vdW-DF2": 0.87, "r²SCAN+rVV10": 0.97, "optB88-vdW": 0.83, "RPBE": 1.09}], "agreement": {"margin": 0.05, "all methods but RPBE": {"on_each_member's_sign": {"agree": 2, "disagree": 0}, "on_each_pair's_order": {"agree": 1, "disagree": 0}}, "all methods": {"on_each_member's_sign": {"agree": 2, "disagree": 0}, "on_each_pair's_order": {"agree": 1, "disagree": 0}}, "r²SCAN+rVV10 against rev-vdW-DF2": {"on_each_member's_sign": {"agree": 2, "disagree": 0}, "on_each_pair's_order": {"agree": 1, "disagree": 0}, "mean_difference": 0.075, "mean_absolute_difference_as_percent_of_the_mean_size": 7.5, "mean_absolute_difference_in_changes_between_members_as_percent_of_their_mean_size": 20.0}, "optB88-vdW against rev-vdW-DF2": {"on_each_member's_sign": {"agree": 2, "disagree": 0}, "on_each_pair's_order": {"agree": 1, "disagree": 0}, "mean_difference": -0.04, "mean_absolute_difference_as_percent_of_the_mean_size": 4.0, "mean_absolute_difference_in_changes_between_members_as_percent_of_their_mean_size": 0.0}, "RPBE against rev-vdW-DF2": {"on_each_member's_sign": {"agree": 2, "disagree": 0}, "on_each_pair's_order": {"agree": 1, "disagree": 0}, "mean_difference": 0.2, "mean_absolute_difference_as_percent_of_the_mean_size": 20.1, "mean_absolute_difference_in_changes_between_members_as_percent_of_their_mean_size": 16.0}}}]}